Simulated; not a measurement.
{"formula": "EuBrCl2", "space_group": "Pm", "property": "orbital make-up of the electronic states", "method": {"name": "r²SCAN+rVV10, with Löwdin's projections of the states", "program": "our DFT code", "known_error": "In our tests on 61 crystals, our DFT code and VASP agreed within 0.05 eV on a centre and 1 point on a share nine times in ten, but another choice of orbitals often changes a share by 10 to 60% of itself, and typically moves a centre by 0.1 eV, or by 0.3 for an early metal's d and 0.7 for a metal's p."}, "notes": ["Our DFT code projects the states on free atoms' orbitals, made orthogonal by Löwdin's method, and our own script averages over energy, so counts and shares are approximate.", "A shell's centre is the mean energy of the middle 80% of its filled states, over all its element's atoms, and its marks are the means around their 10% and 90% points. Its count includes its share of the bonds, so a formally empty shell has one too.", "Energies are from the Fermi level, and states are counted down to −12 eV, or −17 for Eu 5d, Br 4p and Cl 3p. A shell may have gaps between its marks, so its centre is a mean and needn't be a level. Weight in a distant band can pull a mark far out, and the centre too.", "Densities of states are of both spins, and are converged to about 5%, except beside narrow peaks and in dips. Those at the Fermi level are averaged over about 0.1 eV, so beside a steep edge they take in its tail.", "The rest of the states lies in shells that aren't named, such as most elements' outer s, or in no orbital, as between the atoms. Most metals' empty p shells aren't projected on, so their neighbours' counts and shares take in part of that weight.", "The d shell of Eu is wide enough to take in part of the neighbours' states, so its weight in the filled states and at the Fermi level can be too high.", "These states are calculated without spin–orbit coupling, which would split Br 4p and Eu 4f.", "The remaining notes are on the crystal's structure and ground state.", "r²SCAN can make the volume of a compound of divalent Eu 5% too small. It also binds trivalent Eu too weakly, by about 0.6 eV for each Eu atom beyond its usual error, in our test against measurement."], "caution": "The crystal's structure or ground state is in some doubt; see the notes after the results.", "structure": {"cell": {"a": 7.521, "b": 4.238, "c": 7.523, "beta": 118.83}, "sites": [["Eu", "1a", 0, 0, 0], ["Eu", "1b", 0.33, 0.5, 0.6777], ["Br", "1a", 0.0219, 0, 0.4119], ["Br", "1a", 0.573, 0, 0.6101], ["Cl", "1a", 0.3618, 0, 0.9462], ["Cl", "1b", 0.2578, 0.5, 0.2442], ["Cl", "1b", 0.7402, 0.5, 0.0111], ["Cl", "1b", 0.9755, 0.5, 0.7337]], "relaxed_in": "r²SCAN+rVV10", "starting_structure": "a guess, made by putting other elements into another crystal's structure, and relaxing or resizing it with learned potentials"}, "values": {"filled_shells": {"Eu 5d": {"electrons_per_atom": 1.6, "centre_eV": null, "lower_mark_eV": null, "upper_mark_eV": -0.9}, "Eu 4f": {"electrons_per_atom": 6.4, "centre_eV": -0.98, "lower_mark_eV": -1.6, "upper_mark_eV": -0.4}, "Br 4p": {"electrons_per_atom": 5.2, "centre_eV": -1.35, "lower_mark_eV": -3.1, "upper_mark_eV": -0.3}, "Cl 3p": {"electrons_per_atom": 5.4, "centre_eV": -1.93, "lower_mark_eV": -3.3, "upper_mark_eV": -0.5}}, "states_at_the_fermi_level_per_eV_per_atom": 0.58, "mean_states_per_eV_per_atom_in_ranges_from_the_fermi_level": {"−1.5 to 0 eV": 2.2, "−0.3 to 0 eV": 1.16, "0 to 0.3 eV": 0.83, "0 to 1.5 eV": 0.17}, "shares_at_the_fermi_level_percent": {"Eu 4f": 51, "Br 4p": 24, "Cl 3p": 22, "Eu 5d": 2, "the rest": 1}, "states_at_the_fermi_level_per_eV_per_atom_of_its_element": {"Eu 5d": 0.039, "Eu 4f": 1.2, "Br 4p": 0.56, "Cl 3p": 0.26}}, "ground_state": {"method": "r²SCAN+rVV10", "program": "our DFT code", "energy_above_hull_meV_per_atom": 80, "magnetic_order": "ferromagnetic"}, "notes_on_the_results": {"notes": ["Part of Eu 5d lies far down, among the s bands, which pull its lower mark down to −13.9 eV, and can pull its centre too, which comes out at −4.61 eV, so neither is given as a value.", "Within 1.5 eV of the Fermi level the density of states, per eV and atom and averaged over about 0.1 eV, is highest (2.91) at −1.20 eV. It stays above half of that from −1.73 to −0.18 eV, which reaches beyond those 1.5 eV. Within 1.5 eV of the Fermi level it is lowest (0.000) at the upper end of that range.", "The remaining notes are on the crystal's structure and ground state.", "Its Eu has a moment of about 6 μB, which marks it as trivalent, or nearly so. The real trivalent ion has no moment in its ground state, since its orbital moment, which is left out here, cancels its spin. r²SCAN+rVV10 also puts its one empty majority-spin 4f level at or just above the Fermi level, which closes any real gap or makes it far too narrow.", "r²SCAN puts europium's filled 4f states too high, which often closes a gap, and then makes its magnetic order unreliable. In that functional the crystal's electrons nearly fill whole bands, so the real one may well be a semiconductor.", "r²SCAN+rVV10 can choose the wrong magnetic order in a metal."]}, "run_times": {"this_property": ["Our DFT code, r²SCAN+rVV10 single point with density of states (8 atoms, 324 k-points, 1,600-point k-mesh for the density of states, spin-polarised): 5.0 min on 16 vCPUs (Intel Xeon)."]}}